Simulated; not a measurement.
{"formula": "Sn2Se3S", "space_group": "P-1", "property": "refractive index and optical absorption", "method": {"name": "r²SCAN+rVV10 by independent particles, moved to HSE06's gap, without excitons, local fields, phonons or spin–orbit coupling", "program": "dft", "known_error": "In our tests on 54 crystals with direct gaps over 1.2 eV, it missed the refractive index measured below the gap by 3% on average, while Abbe numbers were about a quarter too high, and absorption near the edge was often only half the measured."}, "notes": ["Local fields would lower the index and the absorption most for light polarised perpendicular to its layers. In our tests on four layered semiconductors, that index less the one within the layers was 0.2 to 0.6 too high, so a large birefringence may be half the real one, and a small one many times too small or of the wrong sign.", "The onsets share the error of HSE06's gap. In our tests on 150 semiconductors to which it gave 1 to 4 eV, HSE06 missed the measured gap by 0.3 eV on average, and was up to about 1 eV too narrow in ionic ones.", "Coordinates of k are in the reciprocal axes of the conventional cell."], "caution": "Some of these results are doubtful; see the notes after them.", "values": {"refractive_index_at_long_wavelengths": 2.85, "electronic_permittivity": 8.14, "refractive_index_at_589_nm": 3.18, "refractive_index_at_589_nm_by_polarisation": {"perpendicular to the bc plane": 3.04, "at 22° from c": 3.23, "at 8° from b": 3.25}, "birefringence_at_long_wavelengths": 0.174, "birefringence_at_589_nm": 0.2, "abbe_number": null, "onset_of_direct_absorption_at_1_per_μm_eV": 1.77, "onset_above_band_gap_eV": 0.66, "onset_of_direct_absorption_at_10_per_μm_eV": 2.84, "direct_absorption_at_589_nm_per_μm": 2.1, "efficiency_of_an_ideal_solar_cell_0.5_μm_thick_by_direct_absorption_percent": 17.4}, "structure": {"cell": {"a": 6.661, "b": 7.566, "c": 7.566, "alpha": 60.01, "beta": 73.25, "gamma": 89.72}, "sites": [["Sn", "2i", 0.0006, 0.0001, 0.2527], ["Sn", "2i", 0.001, 0.502, 0.7486], ["Se", "2i", 0.251, 0.8739, 0.9988], ["Se", "2i", 0.2525, 0.3744, 0.4983], ["Se", "2i", 0.2526, 0.3753, 0.9988], ["S", "2i", 0.2273, 0.8705, 0.5073]], "relaxed_in": "r²SCAN+rVV10", "starting_structure": "a calculated one from the Open Quantum Materials Database"}, "ground_state": {"method": "r²SCAN+rVV10", "program": "dft", "energy_above_hull_meV_per_atom": 10, "magnetic_order": "none"}, "notes_on_the_results": {"notes": ["Every transition is moved up by 0.40 eV, which makes the least direct gap 1.20 eV, as in HSE06. The band gap in HSE06 is 1.11 eV, and without phonons nothing is absorbed between the two.", "The transition across r²SCAN+rVV10's least direct gap, at the zone-boundary point k = (0.5, 0, 0), is forbidden or nearly so: its Kane energy 2|p|²/m is under 0.01 eV. The first transition at that point whose mean Kane energy is 1 eV or more lies 2.18 eV higher.", "Direct absorption that is under 1 per μm, but can still matter in a thick piece, begins at the least direct gap of 1.20 eV.", "Some polarisation reaches 1 per μm at 1.72 eV, and at 1.84 eV all of them do, a spread of 0.12 eV. The first polarisation lies at 32° from b and the last at 37° from a, 88° apart.", "Up to 8 eV, the mean ε₂, smoothed, has peaks of 14 at 4.4 eV and 14 at 5.7 eV.", "Light of 589 nm lies above the direct gap, so the index there is the real part of a complex one, which we haven't tested and which can change fast with the wavelength. The mean index rises by 0.2302 from 656 to 486 nm, for an Abbe number of 9.5, which doesn't count, since the crystal absorbs at or near those wavelengths.", "Sunlight (AM1.5G) offers 44.0 mA/cm² above the band gap of 1.11 eV, of which a film 500 nm thick on a mirror, with no reflection at its front, absorbs 23.5 by direct transitions. With only the radiative loss of a perfect absorber with that gap, a film's efficiency would be 17.4%.", "Spin–orbit coupling, which is left out, narrows the least direct gap by 0.08 eV, and may move the onsets by as much.", "The remaining notes are on the crystal's structure and ground state.", "At its size, the gap in r²SCAN+rVV10 is typically 20 to 40% too narrow, by our tests, and can be under half the real one."]}, "run_times": {"this_property": ["HSE06 single point with band energies (12 atoms, 48 k-points, bands at 8 k-points): 35 s on 32 vCPUs (AMD EPYC).", "r²SCAN+rVV10 single point with independent-particle optics, 2 runs (12 atoms, 120 k-points): 20 s (1 k-point for the optics, 19 empty bands) and 15 min (57 empty bands) on 16 vCPUs (AMD EPYC).", "Together these used 4.3 vCPU-hours."]}}